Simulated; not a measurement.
{"formula": "TlYSe2", "space_group": "R-3m", "property": "effective masses", "method": {"name": "r²SCAN+rVV10 without spin–orbit coupling or phonons, as the bare bands' conductivity masses, averaged over each edge's carriers at 300 K", "program": "The DFT code and BoltzTraP2 26.3.1", "known_error": "In our tests against HSE06 with spin–orbit coupling, r²SCAN's mean masses were 8% off for the electrons of 12 semiconductors and 13% off for the holes of nine, which were mostly too light."}, "notes": ["A carrier's mass is the harmonic mean over directions.", "The distance to the next band is the least at one k-point, among the states within 0.1 eV of the edge.", "Spin–orbit coupling on its heavy atoms can change the masses markedly.", "Coordinates of k are in the reciprocal axes of the conventional cell.", "The remaining notes are on the crystal's structure and ground state.", "The gap in r²SCAN+rVV10 is typically 20 to 30% too narrow, by our tests."], "values": {"electron_mass_mₑ": 0.79, "electron_masses_by_direction_mₑ": {"in the ab plane": 0.57, "along c": 3.4}, "electron_density_of_states_mass_mₑ": 3.5, "effective_density_of_conduction_states_at_300_K_per_cm3": 1.6e+20, "conduction_bottom_at": "near k = (0, 0.47, 1.13)", "distance_to_the_next_conduction_band_eV": 0.0, "hole_mass_mₑ": 0.29, "hole_masses_by_direction_mₑ": {"in the ab plane": 0.44, "along c": 0.17}, "hole_density_of_states_mass_mₑ": 0.31, "effective_density_of_valence_states_at_300_K_per_cm3": 4.3e+18, "valence_top_at": "zone-boundary point k = (0, 0, 1.5)", "distance_to_the_next_valence_band_eV": 1.03}, "structure": {"cell": {"a": 4.141, "c": 23.077}, "sites": [["Tl", "3a", 0, 0, 0], ["Y", "3b", 0, 0, 0.5], ["Se", "6c", 0, 0, 0.2354]], "relaxed_in": "r²SCAN+rVV10", "starting_structure": "a calculated one from the Materials Project"}, "ground_state": {"method": "r²SCAN+rVV10", "program": "dft", "energy_above_hull_meV_per_atom": 0, "magnetic_order": "none"}, "run_times": {"this_property": ["r²SCAN+rVV10 single point with band energies, 7 runs (4 atoms, 100 k-points): from 5 s (bands at 1 k-point) to 16 s (bands at 251 k-points) on 4 vCPUs (AMD EPYC), summing to 76 s.", "BoltzTraP2, band interpolation and Boltzmann transport (4 atoms, 3 bands, 615 irreducible k-points): 36 s on 4 vCPUs (Intel Xeon).", "Together these used 7.5 vCPU-minutes."]}}